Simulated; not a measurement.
{"formula": "TiNbO4", "space_group": "Cmmm", "property": "magnetic moments under pressure", "method": {"name": "r²SCAN+U (U = 1.4 eV on Ti), from cells of slightly less and more volume with the shape and atoms relaxed, at 0 K", "program": "dft", "known_error": "In our tests of r²SCAN on three strongly magnetic metals, the net moment's fall with pressure was within 12% of the measured one in two of them, but three times too small in YFe₂, and in 29 crystals whose d ln m/d ln V was 1 or more, another meta-GGA found no magnetic order in half, and typically differed by a factor of two in the rest."}, "notes": ["The remaining notes are on the crystal's structure and ground state.", "r²SCAN+U can choose the wrong magnetic order, or give one to a crystal that really has none.", "A U can give moments to a compound with one d electron that really has none, as it does the metal SrVO₃, and VO₂, whose ions really pair."], "caution": "Some of these results are doubtful; see the notes after them.", "values": {"log_moment_slope_with_log_volume": null, "hydrostatic_bulk_modulus_GPa": 208}, "structure": {"cell": {"a": 6.586, "b": 6.742, "c": 3.044}, "sites": [["Ti", "2a", 0, 0, 0], ["Nb", "2c", 0.5, 0, 0.5], ["O", "4h", 0.1956, 0, 0.5], ["O", "4i", 0, 0.3031, 0]], "relaxed_in": "r²SCAN+U (U = 1.4 eV on Ti)", "starting_structure": "a calculated one from the Materials Project"}, "ground_state": {"method": "r²SCAN+U", "program": "dft", "energy_above_hull_meV_per_atom": 22, "magnetic_order": "ferromagnetic"}, "notes_on_the_results": {"notes": ["With 2% less and more volume (steps of 0.02 in ln V), and the shape and atoms relaxed, in the same magnetic order, the pressure changes by +4.41 and −3.93 GPa, which is a bulk modulus of 208 GPa. Each 1% of volume changes a by 0.28%, b by 0.43% and c by 0.29%.", "The integral of the spin density's size, which is 0.20 μB per atom, changes by −4.40% when squeezed and by +1.43% when stretched. Those make no single slope, as where the spin state changes. The squeezed side alone gives a d ln m/d ln V of 2.20 and the stretched side 0.71, and neither counts as a result.", "The remaining notes are on the crystal's structure and ground state.", "The crystal lies 22 meV per atom above another structure of this formula, one from Alexandria in space group C2/m.", "The crystal comes out as a metal with its U, which suits insulators: a U favours moments, and an order of charges or orbitals that would open a gap can be missed."]}, "run_times": {"this_property": ["r²SCAN+U relaxation in a fixed cell, 6 runs (6 atoms, 1,296 k-points, spin-polarised): from 10 s (1 step) to 23 s (4 steps) on 16 vCPUs (AMD EPYC), summing to 89 s."]}}